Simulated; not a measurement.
{"formula": "HfCrP", "space_group": "Pnma", "property": "dilute substitutional solute", "of": {"solute": "Al"}, "method": {"name": "r²SCAN supercell, relaxed in a fixed cell and corrected for its strain", "program": "dft", "known_error": "In pure non-magnetic metals, plain r²SCAN missed 22 measured heats of solution by 0.13 eV on average and up to 0.5, 32 changes of volume by 0.6 Å³ and up to 3.8, with transition metals' the worst, and 18 bindings with a vacancy by 0.07 eV and up to 0.2, and all three heats at saturation were 0.3 to 0.7 eV too high; no compound was checked; no magnet was checked in this functional."}, "notes": ["One atom of Al took the place of one of P or Cr or Hf in an antiferromagnetic supercell of 48 atoms that repeats every 9.7 Å, and the atoms were relaxed in the fixed cell. Each of three unlike sites was calculated.", "The values leave out spin–orbit coupling.", "The remaining notes are on the crystal's structure and ground state.", "r²SCAN puts the magnetic metals Cr, Fe and Co too low in energy beside many of their compounds, so one that has been made can seem unstable, most of all where that element is among its competing phases.", "r²SCAN can give a metal moments that are too large, or that the real one lacks, and can choose the wrong order."], "values": {"replaces": "P", "heat_of_solution_from_its_element_eV": -0.05, "chemical_potential_of_the_replaced_atom_for_that_heat_from_its_element_eV": -2.32, "heat_of_solution_at_saturation_eV": 0.52, "change_of_volume_Å3_per_solute_atom": 7.4}, "structure": {"cell": {"a": 6.36, "b": 3.693, "c": 7.58}, "sites": [["Hf", "4c", 0.0289, 0.25, 0.173], ["Cr", "4c", 0.1379, 0.25, 0.5568], ["P", "4c", 0.2665, 0.25, 0.865]], "relaxed_in": "r²SCAN", "starting_structure": "a calculated one from the Materials Cloud three-dimensional crystals database, as copied in the data set Massive Atomic Diversity"}, "ground_state": {"method": "r²SCAN", "program": "dft", "energy_above_hull_meV_per_atom": 11, "magnetic_order": "antiferromagnetic"}, "notes_on_the_results": {"notes": ["Its heat of solution on P is −0.05 eV, counted from fcc Al (space group Fm-3m), so dissolving it gives off heat. That is for the growth of the host that favours the solute most, with a chemical potential, counted from the element at 0 K, of −2.32 eV for P, in equilibrium with solid HfP from the Materials Project and solid Hf₃P₂ from the Materials Project. The heat would be 0.85 eV on Cr and 0.92 eV on Hf, in the growth that favours each. So those differences needn't be site preferences. The Al prefers the site of P to that of Cr by 0.90 eV where the host is grown poorest in P, and the site of Cr to that of Hf by 0.07 eV where it is poorest in Cr or Hf. At saturation the heat on P is 0.52 eV, with chemical potentials, counted from the elements at 0 K, of −0.57 eV for Al and −2.32 eV for P, in equilibrium with elemental Cr, solid HfP from the Materials Project, solid Cr₄Al from Alexandria and solid Hf₃P₂ from the Materials Project. That heat depends on how stable solid Cr₄Al really is, for which only a predicted structure was used. The higher the heat at saturation, the less dissolves.", "With the Al on P, relaxing moves the nearest atoms: 4 Cr by 0.07 Å outwards on average; 5 Hf by 0.04 Å outwards on average. The Al ends 0.05 Å off the site, and as nearest neighbours has 4 Cr at 2.49 to 2.58 Å and 5 Hf at 2.70 to 2.78 Å. By the cell's stress and the host's bulk modulus, each atom of Al would swell the crystal by 7.4 Å³, or 50% of a mean atom's volume. For the fixed cell's strain, 0.02 eV has been taken off its energy there. The Al itself has next to no moment. The cell has a net moment of 0.19 μB.", "On Cr the Al would change the volume by +0.6 Å³, and has 4 P at 2.50 to 2.56 Å, 2 Cr at 2.66 Å and 4 Hf at 2.92 to 2.96 Å. On Hf it would change the volume by −3.0 Å³, and has 5 P at 2.64 to 2.83 Å, 6 Cr at 2.86 to 3.01 Å and 2 Hf at 3.16 Å.", "No site between the atoms was calculated. Each cell was relaxed again after the Al had been pushed 0.3 Å off its place, so that no symmetry could hold it. That gained no more than 0.02 eV. A lower form may still have been missed. Zero-point motion and the entropy of vibrations are left out."]}, "run_times": {"this_property": ["Choice of a supercell: 2 s on 16 vCPUs (AMD EPYC).", "r²SCAN single point, 6 runs (spin-polarised): from 37 s (12 atoms, 864 k-points) to 6.9 min (48 atoms, 6×6×6 k-mesh) on 16 vCPUs (AMD EPYC), summing to 21 min.", "r²SCAN relaxation in a fixed cell, 9 runs (48 atoms, 3×3×3 k-mesh, spin-polarised): from 79 s (4 steps) to 2.5 min (5 steps) on 16 vCPUs, summing to 17 min.", "Together these used 10 vCPU-hours.", "Its runs, timed or not, include those on the perfect crystal, but not any shared ones behind its elements' energies and its competing phases."]}}